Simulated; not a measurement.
{"formula": "BaMgBiF", "space_group": "P4/nmm", "property": "large polarons", "method": {"name": "r²SCAN+rVV10, by Fröhlich's model and Feynman's solution of it, from the band masses, the Born charges and the vibrations at Γ, with the response to a field in r²SCAN", "program": "dft", "known_error": "In our tests on six simple semiconductors and halides, the electrons' coupling lay within 20% of the value that follows from measurements in five (listed by Devreese, arXiv:cond-mat/0004497) and was half of it in CuCl (whose measured phonon we took from memory), and holes, edges of d or f bands and compounds of Pb, Bi or Po weren't tested."}, "notes": ["Spin–orbit coupling is left out. Where an edge is made of the levels of Bi, other than s levels, it can change that carrier's mass severalfold, and the other values change with the mass.", "Masses are in electron masses, at the polar phonons' energy from each band edge, and α is the Fröhlich coupling. The model leaves out short-range forces, which can trap a carrier whatever its α.", "The remaining notes are on the crystal's structure and ground state.", "Without spin–orbit coupling, the gap in r²SCAN+rVV10 of a compound of Pb, Bi or Po can be far wider than the real one, as it is in PbTe and Bi₂Te₃.", "With spin–orbit coupling a gap in r²SCAN+rVV10 is usually too narrow, so it needn't be nearer the real one than the gap without."], "caution": "Some of these results are doubtful; see the notes after them.", "structure": {"origin_choice": 2, "cell": {"a": 4.656, "c": 9.748}, "sites": [["Ba", "2c", 0.25, 0.25, 0.3655], ["Mg", "2a", 0.75, 0.25, 0], ["Bi", "2c", 0.25, 0.25, 0.8156], ["F", "2b", 0.75, 0.25, 0.5]], "relaxed_in": "r²SCAN+rVV10", "starting_structure": "a calculated one, made by putting other elements into a structure from the Materials Project or the Crystallography Open Database and relaxing it with the learned potential PET-OMat"}, "values": {"electron_frohlich_coupling": 1.18, "electron_polaron_binding_meV": 29, "electron_polaron_mass_m_e": 0.43, "hole_frohlich_coupling": null, "hole_polaron_binding_meV": null, "hole_polaron_mass_m_e": null, "mean_longitudinal_polar_phonon_meV": 24}, "ground_state": {"method": "r²SCAN+rVV10", "program": "dft", "energy_above_hull_meV_per_atom": 0, "magnetic_order": "none"}, "notes_on_the_results": {"notes": ["ε∞ is 7.17 and ε₀ is 14.8, and 1/ε∞ − 1/ε₀, as a mean over directions, is 0.0732. The longitudinal polar modes that screen most lie between 9 and 36 meV. One mean stands for them only roughly.", "Electrons, at Γ: the conductivity mass is 0.34, and α uses ⟨√m⟩² = 0.38. Summed over the polar modes, α is 1.18, and with a mean phonon of 24 meV the length √(ħ/2mω) is 20.3 Å. The polaron is bound by 28.8 meV, and its mass is 0.43. By direction and band, the masses run from about 0.24 to 1.2 or more, so one mass stands for them only roughly.", "Holes, at Γ: their bands are flat in some direction, so they have no mass, and the model doesn't apply.", "With so narrow a calculated gap, ε∞ and a light band's mass can be far off, and the polarons' values with them."]}, "run_times": {"this_property": ["r²SCAN+rVV10 finite-difference Γ-point phonons with their ground state (8 atoms, 100 k-points): 25 s on 16 vCPUs (AMD EPYC).", "r²SCAN DFPT permittivity and Born charges with their ground state (8 atoms, 100 k-points, 500-point k-mesh for the density and further k-points of its own for the field's response): 41 s on 16 vCPUs (AMD EPYC).", "r²SCAN+rVV10 single point with band energies (8 atoms, 75 k-points, bands at 49 k-points): 15 s on 4 vCPUs (AMD EPYC).", "Together these used 19 vCPU-minutes."]}}